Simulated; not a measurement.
{"film": "amorphous In–Ge oxide (In:Ge = 5:1)", "defect": "a proton", "series": "Protons in whole cells of amorphous oxides, from film to film", "method": "Plane-wave PAW DFT in our DFT code, at the one k-point (¼, ¼, ¼) and at the film's own fixed lattice. r²SCAN found the structures, with the middle of a smooth cutoff at 330 eV in the searches and then at 540 eV. HSE06, DD-PBE0 and HISS are single points at those structures, at 510 eV. DD-PBE0 has 1/ε∞ = 0.26 of exact exchange, by the film's calculated ε∞, and HISS is a double range-separated hybrid. An even number of electrons was relaxed without spin, and then tested for a lower magnetic state in r²SCAN, but not in the hybrids. \"HSE06, relaxed\" has each structure converged again in HSE06. The search alone was at the k-point (½, ½, ½). A site is named by the metals about its O in the perfect film. The proton was relaxed from three starts on every O, and from more on the lower ones, with no anneal of the film. The hydride was relaxed in holes throughout the cell, and again about the lowest. A minimum or a hop wasn't kept if its atoms that move over 0.5 Å are 20 or more, and form a chain across the cell, and so join their own images. A glass can relax for good when it's disturbed. So at low or limiting minima the defect was undone and the film relaxed, and any gain of over 0.05 eV was added back there, and at each minimum that is nearer to that film than to the first. That test can miss a gain, so a low site may still owe some of its depth to one. It can also find a gain that a form hadn't taken, which puts that form too high. At −1, H was also searched throughout the cell as a hydroxyl beside two electrons that metals trap, mostly by drawing two metals together as the O between them made way, or by making room for a lone pair on any Sn, Sb or Ge. That search was at (¼, ¼, ¼), and passed over any form whose undoing left the glass itself lower. Each such form has its own correction for images. It had no hops, so how fast it arises is unknown. The table's energies are r²SCAN single points at 540 eV on the search's structures. An O's lowest minimum may also be one that the search for hops came upon, and the low sites were searched hardest. The cell's lowest were relaxed again at 540 eV. A formation energy has the Fermi level at the same method's conduction edge, with the atoms at rest, counts O from ½O₂ and H from ½H₂, and has Kumagai and Oba's correction for a charge's images, as the mean over the cell's converged structures at that charge. The level is the Fermi level at which the lowest forms that were found at the two charges tie, wherever they lie in the cell. It's counted from that edge, so one in the gap is negative. Lengths, charges and harmonic wavenumbers are r²SCAN's. A metal counts as bonded to O and to H within 2.65 and 2.45 Å for In and 2.35 and 2.1 Å for Ge. A bond to O is broken or made if it passes that by 0.15 Å on both sides.", "film's_making": "The film is modelled by 6 cubic and periodic cells of 155 atoms, with no surface and no hydrogen of their own. They're fully oxidised (In at +3, Ge at +4), so no cation dopes them, and they have no carriers. A learned potential cooled each from a melt, at 30 K/ps from 1,900 to 700 K, at no pressure. Its cations began mixed at random, and cells so small can't show whether they would separate. 1 more of this film's cells was dropped for beginning to crystallise. r²SCAN relaxed the cells to zero pressure, though a cube keeps a shear stress, mostly of 1 to 2 GPa, and aged them: it put a vacancy (neutral, and +2) or a proton at each O, or a hydride beside each metal atom, relaxed, undid that and relaxed again, and kept forms that were over 0.04 eV lower with no O–O or metal–metal bond. A wider search can still find lower ones. A sputtered or ALD film isn't made so, and its structure may differ.", "known_errors": "The following tests are of the same methods in amorphous In–Ga–Zn oxides, and not in this film. In six cells of different compositions, r²SCAN's search for the proton went on with more starts at every O and about 70% more hops, which lowered the lowest site in one, by 0.06 eV. An anneal by a learned potential, of 32 ps at up to 900 K, then led to a deeper site in two, by 0.12 and 0.18 eV (9 and 15% of the long-range barrier), or in all six, by up to 0.5, if changes that span the cell count. None of those cells was of lowered density. Some of a site's depth in a hybrid may be a gain of the film's that r²SCAN lacks. The remaining tests were of defects at single sites in such films. Forms in five compositions were relaxed again in cells eight times as large, in r²SCAN at the lower cutoff and with no new search. Some bare vacancies then gave their electrons to the band, and fell by 0.4 to 1.5 eV (30% of r²SCAN's gap or more), so the small cell can hold forms that a film wouldn't. They were all three neutral ones whose filled level lay within 0.3 eV of the conduction edge, three of 13 from there to 0.7, and seven of nine at +1 within 0.6, but none of 13 deeper forms. With electrons kept at the defect, 39 levels moved by 0.05 eV (root mean square; 4% of that gap), and 81 formation energies by 0.06, but 20 others, in which more than five atoms move over 0.5 Å, by 0.18 (15%). At the same structures, 16 r²SCAN levels differed in VASP by 0.04 eV, and 40 formation energies by 0.07 (root mean squares; 3 and 5% of the gap). From each method's conduction edge, 29 levels lay on average 0.57 eV higher in r²SCAN than in the RPA with G₀W₀'s edge, and 0.40 higher in HSE06 (19 and 14% of G₀W₀'s gap). DD-PBE0's and HISS's differed from the RPA's by 2 and 5% of it (root mean squares), though their gaps are 17% wider. Those tests were made before the hydroxyl was searched at −1. With about twice the starts its energy stayed within 0.05 eV at 17 of 24 sites, fell at six, by up to 0.3 eV (about 25% of r²SCAN's gap), and rose at one, by 0.4. A site then also starts from the whole cell's other minima, which lowered about one in eight, by a median of 0.3 eV and up to 1.2. Others may be missed by as much. In cells eight times as large, 20 forms with two electrons trapped beside one H were relaxed again too. Five of the nine whose filled level lay over r²SCAN's conduction edge or within 0.3 eV of it gave them to the band, but none of 11 deeper ones. With their electrons kept, their levels moved by 0.05 eV (root mean square; 3% of r²SCAN's gap). With the hydroxyl, 13 r²SCAN levels differed in VASP by 0.02 eV (2% of the gap), and 11 lay on average 0.57 eV over the RPA's, HSE06's 0.36 over, DD-PBE0's 0.04 under and HISS's 0.06 over (19, 12, 1 and 2% of G₀W₀'s gap). The correction for images puts its whole charge at the H, which by a model of two point charges lowers its level by about 0.02 eV.", "lab_check": "Nothing that this method gives for defects in this film has been checked against measurements. Against six measured amorphous oxides with Sn or Mg, HSE06's gaps were on average 31% too narrow, and HISS's and DD-PBE0's 12 and 15% off (root mean squares). What follows is of the same method in oxides of In, Ga and Zn alone. We found no measured thermodynamic level or formation energy of this defect in an amorphous film, so those and their trends with composition are unchecked. r²SCAN and HSE06 make H a shallow donor in crystalline ZnO, In₂O₃ and β-Ga₂O₃, as H or muonium is observed to be, while DD-PBE0 and HISS put its (+1/−1) level 0.3 eV under β-Ga₂O₃'s conduction edge. In dense amorphous InGaZnO₄ each method makes the lowest H⁺ stabler than the lowest H⁻ up to the conduction edge, in all eight cells, and in HSE06 no neutral atom was stable at any of 58 sites, as measured carriers and muons imply. A hydroxyl beside two trapped electrons, which was searched after that check, is stabler than the cell's lowest H⁺ at the edge in one of them in DD-PBE0 and HISS, and in none in r²SCAN or HSE06. With no bar set, H⁻'s filled level there (at the 50 or so sites where it stood out from the valence band) was on average 27% shallower in HSE06 than a measured state that grows with H but may be OH's, and 3 to 6% deeper in HISS and DD-PBE0. Five of hydrogen's harmonic wavenumbers in crystalline ZnO and In₂O₃ were 5.3% from measured ones in r²SCAN (root mean square, with the stretches' anharmonicity taken out), which just misses our bar of 5%. HSE06's gap of amorphous InGaZnO₄ is 21% under measured ones, and DD-PBE0's and HISS's are 8 to 9% over.", "cell": {"name": "cell 6", "atoms": "In50 Ge10 O95", "side_Å": 12.7, "film's_density_g/cm³": 6.45, "defects_per_cm³": "5e+20"}, "table_in_r²SCAN": {"columns": "the O and its metals; and at its lowest minimum, H's distances to that O and to the next in Å, the furthest move of an atom of the film in Å, and the energy. Energies are in eV, over the table's lowest.", "rows": ["60 In4 1.004 1.55 0.6 0.69", "61 In4 0.966 2.29 1.4 0.98", "62 In2Ge 1.019 1.63 1.2 1.02", "63 In3Ge 0.974 1.88 0.5 0.82", "64 In4 0.967 2.25 1.2 0.43", "65 In4 0.981 1.92 1.1 0.66", "66 In3Ge 0.977 2.16 0.7 1.38", "68 In4 0.979 2.02 1.1 0.18", "69 In4 0.982 1.94 0.6 1.30", "70 In2Ge 0.970 2.28 0.3 1.22", "71 In2Ge 1.044 1.46 0.2 1.24", "73 In3 0.987 1.74 1.2 0.22", "74 In3 1.009 1.65 1.1 0.69", "75 In2Ge 0.979 2.22 0.3 1.09", "76 In2Ge 0.978 2.13 0.4 0.98", "77 In3 0.974 2.48 0.6 0.77", "78 In3 0.984 1.76 0.1 0.00", "79 In3 1.001 1.69 1.1 0.25", "80 In3Ge 0.976 1.79 1.0 1.14", "81 In4 1.013 1.57 1.0 0.36", "82 In4 0.987 1.79 1.0 0.40", "84 In4 1.008 1.74 1.2 0.31", "85 In3 0.973 2.50 0.3 0.31", "86 In4 1.021 1.55 0.3 0.96", "87 In2Ge 1.013 1.64 0.6 1.31", "88 In2Ge 0.983 1.81 0.7 1.32", "89 In2Ge 0.971 2.14 0.3 1.13", "90 In4 0.989 1.92 0.8 0.69", "91 In3 0.983 1.82 0.6 0.31", "92 In4 0.974 2.34 0.8 0.28", "93 In4 0.971 2.62 0.4 0.71", "94 In3 0.994 1.78 0.8 0.64", "95 In2Ge 0.979 1.98 1.2 0.53", "96 In2Ge 0.974 2.39 0.6 0.82", "97 In2Ge 1.003 1.70 0.3 1.42", "98 In2Ge 0.985 1.86 0.9 0.82", "99 In2Ge 0.985 1.94 0.7 1.34", "100 In3 1.042 1.50 0.2 0.39", "101 In4 0.981 2.06 0.5 0.89", "102 InGe2 0.976 2.15 1.2 1.62", "103 In3Ge 1.011 1.56 0.3 1.33", "104 In4 1.033 1.42 0.5 0.53", "105 In3 1.004 1.67 1.0 0.37", "106 In3 0.984 1.86 0.3 0.81", "107 In2Ge 1.028 1.55 0.7 1.15", "108 In4 0.987 1.81 0.7 0.68", "109 In4 0.973 2.22 0.4 0.40", "110 In2Ge 1.079 1.37 0.8 0.11", "111 In3Ge 1.050 1.46 0.6 1.15", "112 In3 1.011 1.53 0.3 0.02", "113 In3 0.969 2.19 0.7 0.58", "115 In3 0.979 1.91 0.7 0.80", "116 In4 0.997 1.66 0.3 0.92", "117 In2Ge 0.993 1.81 0.3 0.90", "118 In3 0.973 2.33 0.4 0.44", "119 In4 1.012 1.63 0.8 0.78", "121 In4 0.975 2.08 1.0 0.93", "122 In4 0.971 2.46 0.6 0.94", "123 In4 0.979 1.77 0.4 0.53", "124 In4 0.991 1.72 0.5 0.10", "125 In2Ge 0.993 1.97 0.4 1.36", "126 In3 0.987 1.71 0.3 0.47", "127 In3 1.021 1.51 0.7 0.50", "128 In4 1.042 1.47 0.4 0.63", "129 In2Ge 0.973 2.40 0.3 1.33", "130 In3 1.011 1.53 0.4 0.87", "131 In4 0.978 1.92 0.7 0.42", "132 In3 0.977 1.85 0.3 0.34", "133 In4 0.971 2.31 1.2 1.04", "134 In3 1.010 1.55 0.2 0.74", "135 In4 0.977 1.89 0.4 0.96", "136 In3 1.036 1.45 0.7 0.50", "137 In2Ge 1.033 1.51 0.8 0.59", "138 In2Ge 1.014 1.70 0.4 1.13", "139 In4 0.994 1.69 0.6 0.59", "140 In4 1.009 1.54 0.9 0.54", "141 In4 0.975 2.00 0.5 0.75", "142 In2Ge 0.969 2.59 0.7 1.50", "143 In4 0.985 1.91 0.5 0.78", "144 In3Ge 0.994 1.62 0.3 1.10", "145 In2Ge 0.979 2.03 0.6 0.96", "146 InGe2 0.996 1.59 0.9 0.80", "147 In2Ge 0.983 2.26 0.3 1.38", "148 In4 0.972 2.14 0.3 1.11", "149 In3Ge 1.016 1.55 0.8 1.40", "150 In4 0.972 2.50 0.3 1.34", "152 In3 0.977 2.41 0.2 0.90", "153 In2Ge 0.987 1.96 1.3 1.01", "154 In3Ge 1.002 1.69 0.7 1.63"], "mean_eV": 0.81, "standard_deviation_eV": 0.39, "mean_by_metals_eV": {"In3": "0.50 at 22 sites", "In4": "0.69 at 33 sites", "In2Ge": "1.07 at 24 sites", "In3Ge": "1.24 at 8 sites"}}, "O_on_which_no_minimum_was_kept": {"In2Ge": 5, "Ge2": 1}, "cell's_gap_eV": {"r²SCAN": 1.12, "HSE06": 2.08, "DD-PBE0": 2.87, "HISS": 3.01, "HSE06, relaxed": 2.17}, "lowest_at_charge_+1": [{"site": "O 78 (In3)", "its_metals_in_the_perfect_film_(and_how_many_O_each_has)": "In at 2.03 Å (5 O), In at 2.10 Å (6 O), In at 2.11 Å (6 O)", "hydrogen_is": "a hydroxyl", "hydrogen": [{"nearest_O_Å": 0.983, "next_O_Å": 1.76, "between_those_O_Å": 2.71, "nearest_O's_metals": "In at 2.16 Å (6 O), In at 2.22 Å (6 O), In at 2.24 Å (6 O)", "Bader_charge_e": 0.62}], "H's_wavenumbers_cm⁻¹": [3362, 1045, 830], "film's_change": {"furthest_move": "O by 0.14 Å"}, "atoms_within_3.5_Å_xyz": "H 0.00 0.00 0.00; O -0.63 0.70 -0.28; O 1.34 -0.81 0.81; O 0.43 -1.10 -2.10; In 0.47 2.60 0.07; In -1.17 0.48 -2.36; In 2.31 -0.48 -1.27; O -0.65 -2.62 0.08; Ge 0.58 -2.32 1.29; In -2.41 0.95 1.04; O 1.90 1.71 -1.29; O 1.92 1.84 1.53; O -1.04 1.33 2.57; O -3.29 0.29 -0.78; O -1.60 3.04 0.36", "formation_energy_eV": {"r²SCAN": -1.57, "HSE06": -1.43, "DD-PBE0": -1.1, "HISS": -1.09, "HSE06, relaxed": -1.39}}, {"site": "O 112 (In3)", "its_metals_in_the_perfect_film_(and_how_many_O_each_has)": "In at 2.06 Å (5 O), In at 2.10 Å (5 O), In at 2.13 Å (6 O)", "hydrogen_is": "a hydroxyl", "hydrogen": [{"nearest_O_Å": 1.011, "next_O_Å": 1.53, "between_those_O_Å": 2.52, "nearest_O's_metals": "In at 2.17 Å (5 O), In at 2.29 Å (6 O), In at 2.30 Å (6 O)", "Bader_charge_e": 0.62}], "H's_wavenumbers_cm⁻¹": [2811, 1300, 907], "film's_change": {"furthest_move": "In by 0.29 Å"}, "atoms_within_3.5_Å_xyz": "H 0.00 0.00 0.00; O -0.98 -0.03 0.26; O 1.32 -0.08 -0.78; Ge 1.47 1.63 -1.14; In -1.07 -2.17 0.53; O 0.84 2.34 0.41; In -1.66 1.76 -1.02; O 0.78 -2.70 -0.29; In -2.06 0.59 2.18; In 1.27 -1.36 -2.45; O 0.09 2.29 -2.07; O 2.14 -0.37 2.29; In 2.36 -2.05 0.93; In 1.74 1.71 2.27; O -1.46 -1.59 2.56; O -1.62 0.13 -2.98; O -2.51 2.23 0.89", "formation_energy_eV": {"r²SCAN": -1.55, "HSE06": -1.41, "DD-PBE0": -1.07, "HISS": -1.02, "HSE06, relaxed": -1.38}}, {"site": "O 112 (In3)", "its_metals_in_the_perfect_film_(and_how_many_O_each_has)": "In at 2.06 Å (5 O), In at 2.10 Å (5 O), In at 2.13 Å (6 O)", "hydrogen_is": "a hydroxyl", "hydrogen": [{"nearest_O_Å": 1.021, "next_O_Å": 1.52, "between_those_O_Å": 2.51, "nearest_O's_metals": "In at 2.18 Å (5 O), In at 2.26 Å (6 O), In at 2.30 Å (6 O)", "Bader_charge_e": 0.63}], "H's_wavenumbers_cm⁻¹": [2636, 1310, 956], "film's_change": {"furthest_move": "O by 0.77 Å", "move_over_0.5_Å": "1 O", "bonds_broken": "2 In–O", "bonds_made": "2 In–O and 1 Ge–O"}, "atoms_within_3.5_Å_xyz": "H 0.00 0.00 0.00; O -0.97 -0.02 0.31; O 1.26 -0.06 -0.83; O 0.77 2.37 0.21; In -1.15 -2.19 0.52; Ge 1.43 1.59 -1.42; In -1.57 1.87 -0.86; O 0.69 -2.65 -0.30; In 0.95 -1.32 -2.52; O 2.07 -0.36 2.23; In -2.10 0.53 2.19; In 1.73 1.70 2.05; In 2.31 -2.04 0.85; O -0.03 2.33 -2.20; O -1.06 -0.36 -3.02; O -1.50 -1.66 2.54", "formation_energy_eV": {"r²SCAN": -1.54, "HSE06": -1.26, "DD-PBE0": -0.91, "HISS": -0.7, "HSE06, relaxed": -1.38}, "notes": ["Converging it again in HSE06 moved an atom by 0.8 Å, to the same structure as another site, so the two count once in relaxed HSE06."]}], "lowest_H⁻_at_charge_−1,_from_162_starts": [{"hydrogen_is": "H on metal", "hydrogen": [{"nearest_O_Å": 2.24, "its_metals": "Ge at 1.52 Å (3 O)", "Bader_charge_e": -0.36}], "H's_wavenumbers_cm⁻¹": [2186, 844, 701], "film's_change": {"furthest_move": "Ge by 0.95 Å", "move_over_0.5_Å": "1 Ge and 1 O", "bonds_broken": "1 Ge–O"}, "atoms_within_3.5_Å_xyz": "H 0.00 0.00 0.00; Ge 1.33 0.64 -0.33; O -2.11 0.01 0.75; O 1.34 0.71 -2.09; O 2.52 -0.22 0.68; In -0.88 -0.52 2.44; O 0.38 1.15 2.43; O -0.15 -2.76 0.22; O 1.45 2.38 0.02; In -2.16 1.74 -0.30; O -1.27 -1.46 -2.04; In -2.18 -1.96 -0.10; O -1.00 1.94 -1.98; In 1.90 -2.42 0.88; O 0.93 -1.62 2.67; O 2.05 -2.12 -1.39; In -0.89 0.30 -3.24", "formation_energy_eV": {"r²SCAN": 1.21, "HSE06": 1.11, "DD-PBE0": 0.76, "HISS": 0.66, "HSE06, relaxed": 1.07}}, {"hydrogen_is": "H on metal", "hydrogen": [{"nearest_O_Å": 2.583, "its_metals": "In at 1.79 Å (5 O), In at 2.12 Å (5 O)", "Bader_charge_e": -0.4}], "H's_wavenumbers_cm⁻¹": [1532, 929, 602], "film's_change": {"furthest_move": "O by 0.88 Å", "move_over_0.5_Å": "2 O", "bonds_broken": "1 In–O", "bonds_made": "2 In–O"}, "atoms_within_3.5_Å_xyz": "H 0.00 0.00 0.00; In -1.08 -1.10 -0.90; In 2.05 -0.53 -0.07; O 1.03 -2.16 -0.98; O -1.63 0.86 -1.92; O -0.81 2.36 1.04; O -1.27 -1.03 2.15; O 1.61 -1.09 2.00; O 2.36 1.45 0.43; O 1.13 -0.02 -3.02; In -2.02 2.46 -0.66; Ge 0.19 -1.75 2.79; In 1.10 3.13 0.36; O -3.21 -0.89 -0.30", "formation_energy_eV": {"r²SCAN": 1.42, "HSE06": 1.31, "DD-PBE0": 0.97, "HISS": 0.96, "HSE06, relaxed": 1.27}}], "level_(+1/−1)_with_H⁻_alone_at_−1,_from_the_conduction_edge_eV": {"r²SCAN": 1.39, "HSE06": 1.27, "DD-PBE0": 0.93, "HISS": 0.88, "HSE06, relaxed": 1.23}, "methods_agree_on_its_sign": true, "lowest_hydroxyls_beside_two_trapped_electrons_at_charge_−1,_from_351_starts": [{"hydrogen_is": "a hydroxyl", "hydrogen": [{"nearest_O_Å": 1.038, "next_O_Å": 1.48, "between_those_O_Å": 2.5, "nearest_O's_metals": "In at 2.21 Å (6 O), In at 2.21 Å (6 O), In at 2.27 Å (6 O)", "Bader_charge_e": 0.62}], "trapped_electrons": {"of_the_highest_filled_level": "Ge with 3 O has 19% (and gains 0.84 e), In with 5 O has 11% (and gains 0.26 e)", "closest_of_those_metals": "Ge–In at 2.72 Å, against 3.05 in the perfect film"}, "H's_wavenumbers_cm⁻¹": [2339, 1309, 1257], "film's_change": {"furthest_move": "O by 2.46 Å", "move_over_0.5_Å": "5 O, 2 In and 1 Ge", "bonds_broken": "3 In–O and 1 Ge–O", "bonds_made": "5 In–O"}, "atoms_within_3.5_Å_xyz": "H 0.00 0.00 0.00; O -0.51 -0.56 -0.71; O 0.50 0.81 1.12; In -1.88 -1.32 0.92; O 0.25 -2.11 1.33; Ge 2.12 1.34 0.59; In 0.73 -2.38 -0.79; In -0.70 0.84 -2.41; In -1.34 2.22 0.72; O -0.26 2.46 -1.06; O -1.97 0.65 1.86; O 2.49 -1.40 -0.20; In -0.34 0.28 3.23; O -2.73 1.06 -1.77; O 1.21 0.02 -3.21; In 2.94 0.36 -1.82", "formation_energy_eV": {"r²SCAN": 0.82, "HSE06": 0.81, "DD-PBE0": 0.48, "HISS": 0.7, "HSE06, relaxed": 0.72}, "notes": ["The film doesn't go back once this form is undone, but in r²SCAN stays 1.15 eV over where it began, which could hide a gain of its own."]}, {"hydrogen_is": "a hydroxyl", "hydrogen": [{"nearest_O_Å": 0.973, "next_O_Å": 2.22, "between_those_O_Å": 3.16, "nearest_O's_metals": "In at 2.13 Å (6 O), In at 2.28 Å (6 O), In at 2.60 Å (5 O)", "Bader_charge_e": 0.58}], "trapped_electrons": {"of_the_highest_filled_level": "In with 3 O has 20% (and gains 0.62 e), In with 5 O has 17% (and gains 0.53 e)", "closest_of_those_metals": "In–In at 2.69 Å, against 3.52 in the perfect film"}, "H's_wavenumbers_cm⁻¹": [3622, 864, 794], "film's_change": {"furthest_move": "In by 1.04 Å", "move_over_0.5_Å": "3 In and 8 O", "bonds_broken": "7 In–O", "bonds_made": "6 In–O and 1 Ge–O"}, "atoms_within_3.5_Å_xyz": "H 0.00 0.00 0.00; O 0.38 0.89 -0.01; O -1.36 -1.71 -0.43; In 2.46 0.50 0.22; O 1.78 -1.32 1.23; O 1.50 -0.55 -1.97; In 0.32 1.30 -2.26; Ge -2.39 -1.20 0.90; O -2.61 0.52 0.97; O -1.76 1.59 -1.62; In -1.44 2.74 0.18; O -1.60 -1.85 2.35; In 0.46 -2.24 2.65", "formation_energy_eV": {"r²SCAN": 0.88, "HSE06": 0.73, "DD-PBE0": 0.4, "HISS": 0.6, "HSE06, relaxed": 0.63}, "notes": ["The film doesn't go back once this form is undone, but in r²SCAN stays 0.09 eV over where it began, which could hide a gain of its own."]}, {"hydrogen_is": "a hydroxyl", "hydrogen": [{"nearest_O_Å": 0.968, "next_O_Å": 2.52, "between_those_O_Å": 2.83, "nearest_O's_metals": "In at 2.28 Å (6 O), In at 2.29 Å (6 O)", "Bader_charge_e": 0.57}], "trapped_electrons": {"of_the_highest_filled_level": "Ge with 3 O has 20% (and gains 0.86 e), In with 3 O has 10% (and gains 0.30 e)", "closest_of_those_metals": "Ge–In at 2.61 Å, against 3.37 in the perfect film"}, "H's_wavenumbers_cm⁻¹": [3728, 795, 654], "film's_change": {"furthest_move": "O by 1.44 Å", "move_over_0.5_Å": "2 O and 1 In", "bonds_broken": "1 In–O", "bonds_made": "1 In–O and 1 Ge–O"}, "atoms_within_3.5_Å_xyz": "H 0.00 0.00 0.00; O -0.65 0.69 0.19; O 0.33 -0.82 2.37; O -0.62 -2.57 0.11; In -1.52 0.38 2.27; In 0.18 2.82 0.16; Ge -2.38 0.57 -1.54; O 1.08 2.20 -1.66; O 1.59 1.73 1.82; In -2.59 -1.58 -0.07; O 3.07 -0.49 -0.31; O -1.29 0.66 -2.95; Ge 1.53 0.36 2.91; In 2.88 1.25 -1.34; O -1.41 2.74 1.47", "formation_energy_eV": {"r²SCAN": 0.9, "HSE06": 0.82, "DD-PBE0": 0.49, "HISS": 0.63, "HSE06, relaxed": 0.7}}], "that_level_with_the_lower_of_H⁻_and_a_hydroxyl_beside_two_trapped_electrons_eV": {"r²SCAN": 1.19, "HSE06": 1.08, "DD-PBE0": 0.75, "HISS": 0.85, "HSE06, relaxed": 1.01}, "methods_agree_on_that_one's_sign": true, "notes": ["The defect was undone at 78 minima of charge +1, and the film gained under 0.05 eV at each."], "run_times": ["rough r²SCAN relaxations of a search, in our DFT code, 169 runs (155 to 156 atoms): 79 to 2,923 s each on 4 vCPUs (AMD EPYC, AMD EPYC 9755, Intel Xeon).", "r²SCAN single points at the search's sites, with the search for lower states, in our DFT code, 4 runs (156 atoms): 61 to 127 s each on one H100.", "r²SCAN relaxation and single point, in our DFT code, 15 runs (155 to 156 atoms): 162 to 888 s each on 8 vCPUs (AMD EPYC, AMD EPYC 9755, Intel Xeon).", "single points in HSE06, DD-PBE0, HISS, with the search for lower states, in our DFT code, 31 runs (155 to 156 atoms): 35 to 78 s each on one H100.", "HSE06 relaxation and single point, in our DFT code, 13 runs (155 to 156 atoms): 21 to 30 s each on one H100.", "single points in r²SCAN, HSE06, DD-PBE0, HISS, with the search for lower states, in our DFT code (155 atoms): 114 s on one H100.", "single points in HSE06, with the search for lower states, in our DFT code (155 atoms): 34 s on one H100.", "the whole cell's rough r²SCAN force constants, by finite differences, in our DFT code, 24 runs (156 atoms): 111 to 192 s each on one H100.", "r²SCAN saddle search and single point, in our DFT code, 18 runs (156 atoms): 238 to 731 s each on 8 vCPUs (AMD EPYC, AMD EPYC 9755, Intel Xeon).", "HSE06 saddle search and single point, in our DFT code, 18 runs (156 atoms): 27 to 45 s each on one H100.", "the molecule H₂ in each method, in our DFT code (2 atoms): 46 s on one H200.", "r²SCAN force constants by finite differences, in our DFT code, 11 runs (156 atoms): 227 to 1,406 s each on 8 vCPUs (AMD EPYC, AMD EPYC 9755, Intel Xeon)."]}